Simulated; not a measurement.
{"formula": "CsH2ClF8", "space_group": "P-1", "property": "electric field gradients and quadrupole couplings", "method": {"name": "r²SCAN", "program": "dft", "known_error": "In our tests on 74 crystals, 83 quadrupole couplings of various elements lay typically 10% from the measured ones, and within 25% four times in five, though small ones can be far off."}, "notes": ["The gradients are for atoms at rest. Vzz is the tensor's principal value of largest size. A coupling is the size of eQVzz/h, for the isotope's tabulated quadrupole moment Q (Stone, IAEA, INDC(NDS)-0833, 2021). A site's number counts its element's sites in the structure's order.", "Our tests had no ²H.", "The remaining notes are on the crystal's structure and ground state.", "The gap of a halide in r²SCAN is typically 25 to 35% too narrow, by our tests."], "caution": "The crystal's structure or ground state is in some doubt; see the notes after the results.", "values": {"sites": {"Cs": {"Vzz_1e21_V_per_m2": -4.92, "asymmetry": 0.56, "isotope": "133Cs", "quadrupole_coupling_size_MHz": 0.408, "highest_NQR_line_MHz": 0.085}, "H": {"Vzz_1e21_V_per_m2": 3.94, "asymmetry": 0.01, "isotope": "2H", "quadrupole_coupling_size_MHz": 0.272, "highest_NQR_line_MHz": 0.205}, "Cl": {"Vzz_1e21_V_per_m2": -0.78, "asymmetry": 0.65, "Vzz_axis": "towards a neighbouring F", "isotope": "35Cl", "quadrupole_coupling_size_MHz": 1.54, "highest_NQR_line_MHz": 0.822}, "F1": {"Vzz_1e21_V_per_m2": 24.8, "asymmetry": 0.07}, "F2": {"Vzz_1e21_V_per_m2": 24.6, "asymmetry": 0.05}, "F3": {"Vzz_1e21_V_per_m2": 23.9, "asymmetry": 0.19}, "F4": {"Vzz_1e21_V_per_m2": 22.8, "asymmetry": 0.04}}}, "structure": {"cell": {"a": 5.27, "b": 5.391, "c": 6.892, "alpha": 80.43, "beta": 82.34, "gamma": 84.63}, "sites": [["Cs", "1a", 0, 0, 0], ["H", "2i", 0.3914, 0.1839, 0.3072], ["Cl", "1g", 0, 0.5, 0.5], ["F", "2i", 0.0727, 0.5545, 0.7349], ["F", "2i", 0.2585, 0.6748, 0.3779], ["F", "2i", 0.2139, 0.2093, 0.521], ["F", "2i", 0.4621, 0.165, 0.1769]], "relaxed_in": "r²SCAN", "starting_structure": "a calculated one from the Alexandria database"}, "ground_state": {"method": "r²SCAN", "program": "dft", "energy_above_hull_meV_per_atom": 46, "magnetic_order": "none"}, "notes_on_the_results": {"notes": ["By Löwdin's projections, Cl's p orbital along the axis of Vzz holds 1.00 electrons, and the two across it 1.02 each on average. These counts move charge from anions to cations, so they compare only between sites with like neighbours, and to about 0.03 electron. In our tests an imbalance of under 0.2 electron followed the gradient poorly.", "The remaining notes are on the crystal's structure and ground state.", "The crystal's relaxation moved far from the starting structure."]}, "run_times": {"this_property": ["r²SCAN single point with electric field gradients (12 atoms, 196 k-points): 11 s on 16 vCPUs (Intel Xeon).", "r²SCAN single point (12 atoms, 196 k-points): 14 s on 16 vCPUs (Intel Xeon).", "Together these used 6.7 vCPU-minutes."]}}